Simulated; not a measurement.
{"formula": "MgRu2O6", "space_group": "P4_2/mnm", "property": "refractive index and optical absorption", "method": {"name": "r²SCAN by independent particles, moved to HSE06's gap, without excitons, local fields, phonons or spin–orbit coupling", "program": "dft", "known_error": "We have no test on magnets, and in our tests on 54 other crystals with direct gaps over 1.2 eV, it missed the refractive index measured below the gap by 3% on average."}, "notes": ["The onsets share the error of HSE06's gap. In our one test on a magnet of a 4d or 5d metal HSE06's gap was about 2 eV wider than the measured one, and in 44 magnetic insulators of 3d metals it missed by 0.7 eV on average.", "The remaining notes are on the crystal's structure and ground state.", "r²SCAN can choose the wrong magnetic order, or give one to a crystal that really has none."], "caution": "Some of these results are doubtful; see the notes after them.", "structure": {"cell": {"a": 4.603, "c": 9.025}, "sites": [["Mg", "2a", 0, 0, 0], ["Ru", "4e", 0, 0, 0.3291], ["O", "4f", 0.3176, 0.3176, 0], ["O", "8j", 0.2986, 0.2986, 0.3253]], "relaxed_in": "r²SCAN", "starting_structure": "a calculated one from the Open Quantum Materials Database"}, "values": {"refractive_index_at_long_wavelengths": 3.27, "electronic_permittivity": 10.7, "refractive_index_at_589_nm": 3.88, "refractive_index_at_589_nm_by_polarisation": {"across c": 3.34, "along c": 4.81}, "birefringence_at_long_wavelengths": 0.319, "birefringence_at_589_nm": 1.469, "abbe_number": null, "onset_of_direct_absorption_at_1_per_μm_eV": 1.5, "onset_above_band_gap_eV": 0.16, "onset_of_direct_absorption_at_10_per_μm_eV": 1.82, "direct_absorption_at_589_nm_per_μm": 18, "efficiency_of_an_ideal_solar_cell_0.5_μm_thick_by_direct_absorption_percent": 27.6}, "ground_state": {"method": "r²SCAN", "program": "dft", "energy_above_hull_meV_per_atom": 0, "magnetic_order": "antiferromagnetic"}, "notes_on_the_results": {"notes": ["Every transition is moved up by 1.10 eV, which makes the least direct gap 1.45 eV, as in HSE06. The band gap in HSE06 is 1.34 eV, and without phonons nothing is absorbed between the two.", "The transition across r²SCAN's least direct gap, at A, is forbidden or nearly so: its Kane energy 2|p|²/m is under 0.01 eV. No transition at that point up to 3.0 eV higher has a mean Kane energy of 1 eV.", "Some polarisation reaches 1 per μm at 1.49 eV, and at 1.81 eV all of them do, a spread of 0.33 eV. By axis, it is first reached at 1.49 eV across c and 1.81 eV along c.", "Up to 8 eV, the mean ε₂, smoothed, has peaks of 20 at 2.6 eV and 9.5 at 7.8 eV.", "Light of 589 nm lies above the direct gap, so the index there is the real part of a complex one, which we haven't tested and which can change fast with the wavelength. The mean index rises by 0.6017 from 656 to 486 nm, for an Abbe number of 4.8, which doesn't count, since the crystal absorbs at or near those wavelengths.", "Sunlight (AM1.5G) offers 34.9 mA/cm² above the band gap of 1.34 eV, of which a film 500 nm thick on a mirror, with no reflection at its front, absorbs 28.8. With only the radiative loss of a perfect absorber with that gap, a film's efficiency would be 27.6%. That is as uncertain as the absorption near the edge.", "The shift exceeds the gap that it corrects, so the strength of the absorption near the edge is uncertain. Where that absorption is strong, the index is uncertain too, even at long wavelengths. In a magnet one shift for all transitions is crude, and those within an ion's own shell, which colour many such crystals, are missing.", "HSE06 can hold up moments and open a false gap in a compound of a 4d or 5d metal that is really a metal, as many ruthenates and molybdates are.", "The remaining notes are on the crystal's structure and ground state.", "Without a U, the gap in r²SCAN of a compound with moments on an open d shell can be several times too narrow.", "The ground state leaves out spin–orbit coupling, which is strong on Ru, and can change or remove the moments, and with them the order and any gap."]}, "run_times": {"this_property": ["HSE06 single point with band energies (18 atoms, 75 k-points, bands at 3 k-points, spin-polarised): 84 s on 16 vCPUs (AMD EPYC).", "r²SCAN single point with independent-particle optics, 2 runs (18 atoms, 192 k-points, spin-polarised): 82 s (1 k-point for the optics, 41 empty bands) and 29 min (66 empty bands) on 4 vCPUs (AMD EPYC).", "Together these used 2.4 vCPU-hours."]}}